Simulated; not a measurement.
{"formula": "Sr4AsS2", "space_group": "Cmcm", "property": "orbital make-up of the electronic states", "method": {"name": "r²SCAN+rVV10, with Löwdin's projections of the states", "program": "our DFT code", "known_error": "In our tests on 61 crystals, our DFT code and VASP agreed within 0.05 eV on a centre and 1 point on a share nine times in ten, but another choice of orbitals often changes a share by 10 to 60% of itself, and typically moves a centre by 0.1 eV, or by 0.3 for an early metal's d and 0.7 for a metal's p."}, "notes": ["Our DFT code projects the states on free atoms' orbitals, made orthogonal by Löwdin's method, and our own script averages over energy, so counts and shares are approximate.", "A shell's centre is the mean energy of the middle 80% of its filled states, over all its element's atoms, and its marks are the means around their 10% and 90% points. Its count includes its share of the bonds, so a formally empty shell has one too.", "Energies are from the valence-band top, and states are counted down to −17 eV. A shell may have gaps between its marks, so its centre is a mean and needn't be a level. Weight in a distant band can pull a mark far out, and the centre too.", "The shares of the highest filled and the lowest empty state are means over any states that are degenerate with them. Those within 0.3 eV can differ, since a flatter band nearby can outweigh that state.", "The rest of the states lies in shells that aren't named, such as most elements' outer s, or in no orbital, as between the atoms. Most metals' empty p shells aren't projected on, so their neighbours' counts and shares take in part of that weight.", "The empty d shell of Sr is projected on for the shares, and not for the counts.", "The d shell of Sr is wide enough to take in part of the neighbours' states, so its weight in the filled states can be too high.", "The remaining notes are on the crystal's structure and ground state.", "r²SCAN+rVV10 can choose the wrong magnetic order, or give one to a crystal that really has none."], "structure": {"cell": {"a": 4.317, "b": 13.923, "c": 14.295}, "sites": [["Sr", "4a", 0, 0, 0], ["Sr", "4c", 0, 0.4516, 0.25], ["Sr", "8f", 0, 0.2721, 0.6255], ["As", "4c", 0, 0.1145, 0.25], ["S", "8f", 0, 0.3664, 0.057]], "relaxed_in": "r²SCAN+rVV10", "starting_structure": "a calculated one from the Alexandria database"}, "values": {"filled_shells": {"As 4s": {"electrons_per_atom": 1.8, "centre_eV": -9.98, "lower_mark_eV": -10.1, "upper_mark_eV": -9.7}, "As 4p": {"electrons_per_atom": 4.9, "centre_eV": -1.93, "lower_mark_eV": -2.4, "upper_mark_eV": -1.3}, "S 3p": {"electrons_per_atom": 5.4, "centre_eV": -3.87, "lower_mark_eV": -4.5, "upper_mark_eV": -3.3}}, "shares_within_0.3_eV_of_the_valence_band_top_percent": {"Sr 4d": 63, "As 4p": 6, "S 3p": 4, "As 4s": 1, "the rest": 26}, "shares_within_0.3_eV_of_the_conduction_band_bottom_percent": {"Sr 4d": 86, "As 4p": 2, "S 3p": 1, "As 4s": 1, "the rest": 10}, "shares_of_the_highest_filled_state_percent": {"Sr 4d": 57, "As 4p": 11, "S 3p": 5, "As 4s": 1, "the rest": 27}, "shares_of_the_lowest_empty_state_percent": {"Sr 4d": 85, "As 4s": 1, "the rest": 13}}, "ground_state": {"method": "r²SCAN+rVV10", "program": "our DFT code", "energy_above_hull_meV_per_atom": 71, "magnetic_order": "antiferromagnetic"}, "notes_on_the_results": {"notes": ["The remaining notes are on the crystal's structure and ground state.", "Each spin is spread over several atoms or lies between them. The spin density's absolute value adds up to 0.89 μB per formula unit, and the moments within atomic spheres, without their signs, to 0.16. The state that counts as parallel spins has a net moment of 1.00 μB per formula unit."]}, "run_times": {"this_property": ["Our DFT code, r²SCAN+rVV10 single point with density of states, 2 runs (28 atoms, 63 k-points, 208-point k-mesh for the density of states, spin-polarised): 2.3 to 3.0 min each on 16 vCPUs (Intel Xeon).", "Of these, the runs added for the analysis of the shells (methods run: r²SCAN+rVV10) used 49 vCPU-minutes.", "A calculation may also rest on runs that weren't added for it."]}}